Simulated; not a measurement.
{"formula": "Mn3FeAsP3", "space_group": "Pm", "property": "relaxed structure and formation energy", "method": {"name": "r²SCAN", "program": "dft", "known_error": "On magnetic metals in our tests, it missed measured formation enthalpies by 0.08 eV per atom and volumes by 2% on average. Its competing phases and elements may have used any of our builds. Put on one zero, their energies agreed within 0.13 meV per atom in nine of ten, but about one magnetic run in fifty ended in another state."}, "notes": ["A learned potential took the relaxation's first steps, and DFT finished it. No distortion of lower symmetry was looked for, except any that an order of spins or orbitals brings, so the crystal may be unstable against one.", "The hull is built from a list of measured and predicted phases of these elements, in the same method. Most of those were relaxed by a learned potential and then loosely by DFT, which in a few left the potential's cell as it was.", "In our tests the cohesive energies of 22 transition metals missed by 0.4 eV per atom on average, and a compound carries its elements' errors in proportion.", "The states at the Fermi level are averaged over about 0.1 eV.", "A label such as Mn1 counts that element's sites, in the structure's order.", "Our list of phases has no other structure of this formula, so none was compared.", "r²SCAN puts the magnetic metals Cr, Fe and Co too low in energy beside many of their compounds, so one that has been made can seem unstable, most of all where that element is among its competing phases. In our tests, the formation energies of CoSb, Co₂P, Zr₂Co, HfCo₂, FeGe, FeSi and Cr₃Si lay about 0.1 to 0.2 eV per atom above measured ones, but those of Pt's alloys with Cr or Fe (CrPt₃, FePt, FePt₃ and Fe₃Pt) lay about as far below.", "r²SCAN can give a metal moments that are too large, or that the real one lacks, and can choose the wrong order."], "values": {"formation_energy_eV_per_atom": -0.439, "energy_above_hull_meV_per_atom": 64, "cohesive_energy_eV_per_atom": 3.86, "band_gap_eV": 0.0, "states_at_fermi_level_per_eV_per_atom": 0.44, "unenhanced_sommerfeld_coefficient_mJ_per_K2_per_mol_of_atoms": 1.04, "density_g_per_cm3": 6.26, "volume_Å3_per_atom": 12.89, "magnetic_order": "antiferromagnetic", "kind_of_order_is_decided_in_this_method": true, "net_moment_μB_per_formula_unit": 0.0, "dimensions_of_bonding": 3, "is_polar": true, "nearest_neighbours_Å": {"Mn–P": 2.25, "Fe–P": 2.26, "Mn–As": 2.4}, "neighbours": {"Mn1": "5 P (1 at 2.30, 2 at 2.38 and 2 at 2.46 Å), 1 As at 2.50 Å and 4 Mn (1 at 2.63 and 3 at 2.80 Å) [MnP₅As octahedron, angles 70 to 104°]", "Mn2": "5 P (2 at 2.35, 1 at 2.38 and 2 at 2.39 Å), 1 As at 2.40 Å, 2 Mn at 2.63 and 2.80 Å and 2 Fe at 2.96 Å [MnP₅As octahedron, angles 71 to 101°]", "Mn3": "4 P (1 at 2.25, 2 at 2.37 and 1 at 2.50 Å), 2 As at 2.42 Å, 2 Fe at 2.67 and 2.81 Å and 2 Mn at 2.80 Å [MnP₄As₂ octahedron, uneven bonds, angles 70 to 109°]", "Fe": "4 P (1 at 2.26, 2 at 2.30 and 1 at 2.41 Å), 2 As at 2.43 Å and 4 Mn (1 at 2.67, 1 at 2.81 and 2 at 2.96 Å) [FeP₄As₂ octahedron, angles 72 to 104°]", "As": "4 Mn (1 at 2.40, 2 at 2.42 and 1 at 2.50 Å), 2 Fe at 2.43 Å and 2 P at 2.80 Å", "P1": "4 Mn (1 at 2.30, 2 at 2.37 and 1 at 2.38 Å), 2 Fe at 2.30 Å and 2 P at 2.75 Å", "P2": "1 Fe at 2.26 Å, 5 Mn (2 at 2.38, 2 at 2.39 and 1 at 2.50 Å) and 2 As at 2.80 Å", "P3": "5 Mn (1 at 2.25, 2 at 2.35 and 2 at 2.46 Å), 1 Fe at 2.41 Å and 2 P at 2.75 Å"}, "shortest_distances_of_other_pairs_Å": {"Fe–Fe": 3.26}, "lowest_mixture_of_other_formulas": [{"formula": "MnP", "space_group": "Pnma", "share_of_atoms": 0.5, "formation_energy_eV_per_atom": -0.558, "structure_is_from": "the Materials Project"}, {"formula": "MnAs", "space_group": "P6_3/mmc", "share_of_atoms": 0.25, "formation_energy_eV_per_atom": -0.446, "structure_is_from": "the Materials Project"}, {"formula": "FeP", "space_group": "Pnma", "share_of_atoms": 0.25, "formation_energy_eV_per_atom": -0.45, "structure_is_from": "the Materials Project"}], "energy_above_that_mixture_meV_per_atom": 64}, "structure": {"cell": {"a": 5.326, "b": 3.256, "c": 5.945, "beta": 89.77}, "sites": [["Mn", "1a", 0, 0, 0], ["Mn", "1a", 0.4832, 0, 0.0902], ["Mn", "1b", 0.0025, 0.5, 0.617], ["Fe", "1b", 0.4895, 0.5, 0.5058], ["As", "1a", 0.7969, 0, 0.379], ["P", "1a", 0.3038, 0, 0.7237], ["P", "1b", 0.1943, 0.5, 0.2331], ["P", "1b", 0.6869, 0.5, 0.869]], "relaxed_in": "r²SCAN", "before_relaxation": {"source": "a calculated one, made by putting other elements into a structure from the Materials Project or the Crystallography Open Database and relaxing it with the learned potential PET-OMat", "space_group": "Pm", "cell": {"a": 5.239, "b": 3.216, "c": 5.89, "beta": 90.1}, "sites": [["Mn", "1a", 0, 0, 0], ["Mn", "1a", 0.492, 0, 0.0989], ["Mn", "1b", 0.0118, 0.5, 0.625], ["Fe", "1b", 0.4933, 0.5, 0.5093], ["As", "1a", 0.8083, 0, 0.3836], ["P", "1a", 0.3134, 0, 0.733], ["P", "1b", 0.1959, 0.5, 0.2346], ["P", "1b", 0.69, 0.5, 0.8771]]}}, "notes_on_the_results": {"notes": ["Through its 1 As and 5 P, Mn1 shares faces with 2 Mn, edges with 6 Mn, and corners with 4 Mn (Mn–P–Mn 123 to 126°) and 8 Fe. Through its 1 As and 5 P, Mn2 shares faces with 2 Mn, edges with 2 Mn and 4 Fe, and corners with 12 Mn (Mn–P/As–Mn 121 to 137°). Through its 2 As and 4 P, Mn3 shares faces with 2 Fe, edges with 6 Mn, and corners with 8 Mn (Mn–P/As–Mn 121 to 137°) and 4 Fe. Through its 2 As and 4 P, Fe shares faces with 2 Mn, edges with 4 Mn and 2 Fe, and corners with 12 Mn.", "The formation energy is relative to antiferromagnetic δ-Mn (lower in r²SCAN than its usual form), ferromagnetic bcc Fe, black As (not its usual form) and black P (measured enthalpies usually start from red P or else from white P, which lies higher)."]}, "run_times": {"relaxation_and_ground_state": ["The learned potential PET-OMat, first guess at the structure, which DFT may not use (8 atoms): 10 s on 4 vCPUs (AMD EPYC).", "r²SCAN single point, 2 runs (8 atoms): 17 s (90 k-points, spin-polarised) and 17 s (450 k-points, light settings) on 4 vCPUs (AMD EPYC).", "r²SCAN single point, 49 runs (spin-polarised): from 9 s (8 atoms, 448 k-points, light settings) to 36 s (16 atoms, 440 k-points) on 16 vCPUs (AMD EPYC), summing to 14 min.", "r²SCAN relaxation (8 atoms, 400 k-points, spin-polarised, 16 steps): 8.4 min on 16 vCPUs (AMD EPYC).", "r²SCAN relaxation, 7 runs (spin-polarised): from 26 s (8 atoms, 360 k-points, 7 steps) to 1.7 min (16 atoms, 192 k-points, 10 steps) on 16 vCPUs (AMD EPYC), summing to 5.7 min.", "r²SCAN single point with band energies (16 atoms, 440 k-points, bands at 311 k-points, spin-polarised): 69 s on 16 vCPUs (AMD EPYC).", "Together these used 7.8 vCPU-hours."]}}